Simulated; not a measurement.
{"film": "amorphous InGaZnO₄ of low density (5.24 g/cm³)", "defect": "one added H", "method": "Plane-wave PAW DFT in VASP 6.6.1, with the potentials In_d, Ga_d_GW, Zn, O and H, at 450 eV, in a periodic amorphous cell of about 72 metal atoms, made self-consistent at the one k-point (¼, ¼, ¼). Each run begins with a rough one in PBEsol, which in a charged cell gives a BRMIX warning, as it starts from neutral atoms. Every run is a single point at a structure that r²SCAN relaxed in our DFT code, in a cell that a learned potential had quenched. A defect's structure is a minimum from a search about one site. It needn't be the lowest there, nor its charge the stable one. The cell has one defect for about 100 O, and a uniform background cancels any charge. Its O are matched to the perfect film's by the least movement, which also names any vacant site, and a distance from the defect is from the nearest of that site and its H. The O K edge is the absorption of X-rays by one O's 1s electron, in the dipole approximation, as the mean of three polarisations. The cell is made self-consistent, without spin, with a whole 1s electron or half of one taken from that O and from the cell, in the meta-GGA r²SCAN or LAK. With that density held, the empty levels are found at four special k-points. A line's energy is its level, plus the cost in total energy of the whole hole in the same functional, plus one constant for each method, which puts crystalline ZnO's highest peak at 537.6 eV, the median of seven published spectra, which span 1.1 eV. Lines are Gaussians, 1 eV wide at half height, and there are no vibrations or excitations of a second electron. Everything is for 528 to 548 eV. The edge is where the cross-section first reaches 0.25 Mb, the mean energy is weighted by it, and a peak is a maximum that stands out by 3% of the highest. An initial-state shift is the depth of r²SCAN's 1s level with no hole, less the mean in the perfect cell. For that, the levels of the half of the atoms that lie furthest from the defect are aligned with the perfect cell's. The O is the hydroxyl's, or at a vacancy the one within 4 Å whose level the vacancy changes most, up or down. It's compared with the O at the same site of the perfect film. A film's spectrum would be the mean over all its O. The initial-state shifts aren't corrected for the charged defect's periodic images or background. In, Ga and Zn count as bonded to O within 2.65, 2.35 and 2.5 Å, and to H within 2.45, 2.2 and 2.25, and H to O within 1.3.", "film's_making": "The film is modelled by 8 cubic, periodic and stoichiometric cells of 168 atoms, with no surface and no hydrogen of their own. A learned potential cooled each from a melt, at 10 K/ps from 1,900 to 700 K, in a swollen box that it then released, which left it less dense, with wider voids. r²SCAN relaxed the cells to zero pressure, though a cube keeps a shear stress of about 1 GPa, and aged them: it put a vacancy (neutral, and +2) or a proton at each O, or a hydride beside each metal atom, relaxed, undid that and relaxed again, and kept any form that was over 0.04 eV lower with no O–O or metal–metal bond. A wider search can still find lower ones. A sputtered or ALD film isn't made so, and its structure may differ.", "known_errors": "At three sites in r²SCAN with a whole hole, a 3×3×3 mesh in place of the four k-points changed the cross-section by 1% on average, and moved the edge and peaks by at most 0.1 eV, though a faint peak can come or go. No larger cell was tried, and no second code has repeated a spectrum.", "lab_check": "Six measured peaks of crystalline β-Ga₂O₃, In₂O₃ and Mg(OH)₂ were compared with our nearest ones. On the scale that we had fixed beforehand, from the highest peaks of ZnO and MgO, r²SCAN's with a whole hole were 1.0 eV off on average, or 30% of the peaks' spacing, which misses our bar of 15%. That matched different peaks of MgO, so after seeing the spectra we set the scale here on ZnO alone. On it the miss is 0.5 eV (15%) with a whole hole in either functional, which is no fresh test. Half a hole does as well on the oxides, but gives no separate first peak in the hydroxide. The heights weren't checked, and we found no measured spectrum of a film like these or of a defect.", "series": "O K edges: added H atoms in amorphous InGaZnO₄ of low density (5.24 g/cm³)", "cell": {"name": "cell 6, site 162", "atoms_with_no_defect": "In24 Ga24 Zn24 O96", "side_Å": 13.49, "film's_density_g/cm³": 5.24}, "charge": "+1", "hydrogen_is": "a hydroxyl", "atoms_within_4_Å_of_the_defect_or_described_below,_by_their_numbers_in_this_cell,_xyz_in_Å": "H 168: 0.00 0.00 0.00; O 162: 0.24 0.24 -0.90; O 101: 0.52 -2.30 0.39; Zn 53: -0.02 -1.30 -2.08; In 1: -0.69 1.91 -1.84; Ga 37: 2.15 -2.35 -0.41; Ga 31: -0.81 -3.32 -0.23; Zn 57: 3.37 0.51 -0.77; O 89: 3.33 -1.10 0.23; O 75: -2.61 0.95 -2.18; O 122: 0.44 3.44 0.69; O 150: 1.25 2.62 -2.03; O 117: 1.90 -2.06 -2.28; O 137: -1.01 -2.95 -1.99; O 96: -3.59 -0.67 0.65; O 157: -0.64 -0.33 -3.65; Ga 33: 1.86 3.21 -0.38; O 144: 3.26 2.15 0.12; O 138: -2.00 3.29 -0.88", "O": "atom 162", "is": "a hydroxyl's O", "neighbours_(and_how_many_O_each_metal_has)": "Zn at 1.96 Å (4 O), In at 2.13 Å (5 O); H at 0.966 Å", "from_the_defect_Å": 0.97, "in_the_perfect_film": "Zn at 1.89 Å (4 O), Zn at 1.99 Å (4 O), In at 2.08 Å (5 O)", "moved_from_there_Å": 0.41, "initial-state_shift_in_r²SCAN_eV": 0.78, "of_which_the_change_from_the_perfect_film_eV": 1.23, "absorption_in_the_perfect_film": {"cross-section_in_Mb_at_every_0.5_eV_from_528_eV": {"r²SCAN, whole hole": "0.00 0.00 0.00 0.00 0.03 0.11 0.21 0.36 0.54 0.67 0.81 0.93 0.92 0.92 0.81 0.71 0.72 0.67 0.55 0.47 0.45 0.44 0.44 0.42 0.45 0.52 0.56 0.57 0.51 0.44 0.40 0.41 0.40 0.36 0.36 0.38 0.40 0.42 0.45 0.47 0.47", "r²SCAN, half a hole": "0.00 0.00 0.00 0.02 0.06 0.13 0.23 0.35 0.49 0.65 0.81 0.87 0.93 0.98 0.93 0.96 1.00 0.86 0.72 0.65 0.58 0.54 0.49 0.48 0.56 0.66 0.69 0.66 0.59 0.53 0.52 0.49 0.44 0.42 0.43 0.43 0.44 0.49 0.54 0.54 0.52", "LAK, whole hole": "0.00 0.00 0.00 0.01 0.05 0.13 0.23 0.40 0.57 0.70 0.85 0.96 0.95 0.88 0.73 0.70 0.70 0.59 0.48 0.44 0.42 0.41 0.40 0.39 0.46 0.52 0.54 0.53 0.48 0.43 0.40 0.39 0.36 0.34 0.36 0.38 0.40 0.43 0.47 0.48 0.46"}, "peaks_in_eV_(and_Mb)": {"r²SCAN, whole hole": "533.7 (0.93), 541.3 (0.57)", "r²SCAN, half a hole": "534.4 (0.98), 535.9 (1.01), 540.9 (0.69)", "LAK, whole hole": "533.6 (0.97), 541.1 (0.55)"}, "edge_eV": {"r²SCAN, whole hole": 531.17, "r²SCAN, half a hole": 531.1, "LAK, whole hole": 531.07}, "mean_energy_eV": {"r²SCAN, whole hole": 538.5, "r²SCAN, half a hole": 538.66, "LAK, whole hole": 538.42}}, "absorption_with_the_defect": {"cross-section_in_Mb_at_every_0.5_eV_from_528_eV": {"r²SCAN, whole hole": "0.00 0.00 0.00 0.00 0.00 0.00 0.00 0.00 0.02 0.07 0.15 0.30 0.53 0.82 1.28 1.61 1.61 1.27 0.87 0.65 0.59 0.63 0.71 0.70 0.56 0.43 0.40 0.42 0.44 0.47 0.46 0.42 0.40 0.42 0.47 0.55 0.55 0.51 0.50 0.51 0.51", "r²SCAN, half a hole": "0.00 0.00 0.00 0.00 0.00 0.00 0.00 0.01 0.03 0.07 0.14 0.24 0.33 0.47 0.65 0.84 1.08 1.24 1.18 1.05 0.94 0.89 0.90 0.95 0.81 0.64 0.58 0.56 0.59 0.63 0.59 0.50 0.45 0.48 0.57 0.61 0.58 0.57 0.58 0.58 0.56", "LAK, whole hole": "0.00 0.00 0.00 0.00 0.00 0.00 0.00 0.00 0.03 0.09 0.18 0.36 0.64 1.00 1.41 1.54 1.37 1.05 0.81 0.64 0.59 0.62 0.68 0.64 0.50 0.42 0.40 0.40 0.41 0.45 0.46 0.43 0.42 0.44 0.50 0.53 0.51 0.47 0.48 0.49 0.49"}, "peaks_in_eV_(and_Mb)": {"r²SCAN, whole hole": "535.7 (1.66), 539.2 (0.73), 542.6 (0.48), 545.8 (0.56)", "r²SCAN, half a hole": "536.5 (1.24), 539.4 (0.95), 542.5 (0.63), 545.4 (0.61)", "LAK, whole hole": "535.4 (1.54), 539.1 (0.68), 542.9 (0.47), 545.5 (0.53)"}, "edge_eV": {"r²SCAN, whole hole": 533.38, "r²SCAN, half a hole": 533.56, "LAK, whole hole": 533.23}, "mean_energy_eV": {"r²SCAN, whole hole": 539.38, "r²SCAN, half a hole": 540.09, "LAK, whole hole": 539.28}}, "change_from_the_perfect_film_eV": {"edge": {"r²SCAN, whole hole": 2.21, "r²SCAN, half a hole": 2.46, "LAK, whole hole": 2.16}, "mean energy": {"r²SCAN, whole hole": 0.88, "r²SCAN, half a hole": 1.43, "LAK, whole hole": 0.87}}, "run_times": ["r²SCAN ground state, with core levels and field gradients, in VASP, 2 runs (168 to 169 atoms): 810 to 827 s each on 16 vCPUs (AMD EPYC).", "r²SCAN single point with a core hole, and its absorption at that density, in VASP, 2 runs (168 to 169 atoms): 2,499 to 3,095 s each on 16 vCPUs (AMD EPYC).", "r²SCAN single point with half a core hole, and its absorption at that density, in VASP, 2 runs (168 to 169 atoms): 2,521 to 2,615 s each on 16 vCPUs (AMD EPYC, Intel Xeon).", "LAK single point with a core hole, and its absorption at that density, in VASP, 2 runs (168 to 169 atoms): 2,672 to 2,810 s each on 16 vCPUs (AMD EPYC, Intel Xeon).", "LAK ground state, with core levels and field gradients, in VASP, 2 runs (168 to 169 atoms): 739 to 783 s each on 16 vCPUs (AMD EPYC, Intel Xeon)."]}